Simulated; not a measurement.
{"fragment": "Hf(cyclo[CCHCHCHCH])Cp(NH)Cl", "formula": "HfC10H10NCl", "abbreviations": {"Cp": "cyclopentadienyl, C5H5"}, "face": "HfN(100)", "about": "Part of a network of reactions for the thermal atomic layer deposition of HfN on itself. The slab was cut from the crystal at rev-vdW-DF2's lattice (a = 4.529 Å), and is 6.9 Å thick, with its lowest 50% of atoms held and Hf and N outermost. In rev-vdW-DF2 it had the lowest surface energy of 6 endings with the film's own formula, of 6 low-index faces that aren't polar, each in its smallest cell. In rev-vdW-DF2's tests of this slab with Cl, CO and an adatom, a finer k-mesh than the energies' moved an energy of adsorption by up to 0.02 eV (1.1%), a wider cell (where the site was the same) by 0.01 eV (0.6%), and more held layers by 0.07 eV (3.0%), where the percentages are of those energies' mean size. Its low work function can bring the program's warning of density in the vacuum, but 7.5 Å more vacuum moved the energies of NH₃, NH₂ and Br by at most 0.001 eV (0.1% of their binding). Vibrations are taken on a rigid slab, so by the reduced mass the stretch of a bond to one of its N, other than H's, can be a quarter or more too low.", "method": "Plane-wave PAW DFT. rev-vdW-DF2 made the structures and vibrations, from starts that learned potentials proposed, and r²SCAN+rVV10, optB88-vdW and RPBE are single points on those structures. optB88-vdW is close kin to rev-vdW-DF2, so their agreement shows little, and RPBE has no dispersion, so it binds large fragments too weakly. A star marks what is adsorbed. Each fragment is alone in its cell on a clean face, where a film that grows is crowded and rough. Energies are electronic, with no zero-point energy unless they say so. The slab is Hf60N60, with its lowest 60 atoms held, in a cell of 1.54 nm² by 25 Å, with a dipole correction. Its k-mesh is 2×2 shifted for structures and 3×3 shifted for energies, which are extrapolated from a Gaussian smearing of 0.2 eV. Each energy had a search for lower electronic states. rev-vdW-DF2's also tested for a magnet, and the other methods have spin only where it found one. Free molecules and solids were relaxed in rev-vdW-DF2 too, in cells and meshes of their own, and each method has one cutoff for them and the slab. Atoms count as bonded within 1.22 times the sum of their covalent radii plus 0.1 Å, and hollows of different stacking aren't told apart. Wavenumbers are with the slab held still, so by the reduced mass the stretch of a bond to one of its atoms is too low, by up to about half where that atom is much the lighter.", "search": "The learned potential PET-MAD relaxed 112 starts, which were made by docking it at random sites. It then tried 96 changes to the lowest. Another learned potential relaxed 144 more starts. DFT relaxed 4 of the proposed structures.", "known_errors": ["Against 9 binding energies of H, O and small molecules on Ru, Rh and Ir, derived from measurements, the mean absolute error was 0.33 eV (29% of the mean size) in rev-vdW-DF2, 0.49 (43%) in r²SCAN+rVV10, 0.33 (29%) in optB88-vdW and 0.29 (25%) in RPBE. In rev-vdW-DF2, all of them were too strong. RPBE's error is mostly that of NH₃ and two alkanes, which it binds too weakly or not at all. In rev-vdW-DF2, 7 differences between them of over 0.2 eV (0.61 on average) were 25% off, and 100% had the right sign. So rev-vdW-DF2 missed our pass mark (0.2 eV and 25%, with differences under 50% off and 85% right in sign). Trends between faces are barely tested. No measured case had a halogen, a precursor or a large ligand, or was on Mo or a compound.", "In all 26 whole reactions that were checked against tabulated enthalpies (of metal halides, carbonyls and RuO₄), all four methods put the way from the gaseous precursor to the film too far uphill, by a mean 1.6 to 1.9 eV a molecule (47% to 57% of the mean size). Their spread doesn't show this error, and how it's shared among the steps is unknown.", "A random 75 early fragments were searched again, about three times as hard and from another seed. In rev-vdW-DF2 that found a state over 0.1 eV lower (3% of a mean formation energy) in 6 of them, by at most 0.8 eV. The larger ones among them had had about 50 to 65 starts on PET-MAD, where later ones have 112."], "first_starts_that_became_something_else_on_PET-MAD": {"Hf(cyclo[CCHCHCHCH])Cp(NH)* + Cl*": 5, "Hf([CH]1[CH][CH][C]([CH]2[CH][CH][CH][CH]2)[CH]1)(NH)Cl*": 4, "Hf(cyclo[C(NH)CHCHCHCH])CpCl*": 4, "Hf(cyclo[CClCHCHCHCH])Cp(NH)*": 2, "others": 3}, "formation_energy_eV": {"reaction": "Hf(solid) + 10 CH4(g) + HCl(g) + NH3(g) → Hf(cyclo[CCHCHCHCH])Cp(NH)Cl* + 17 H2(g)", "rev-vdW-DF2": 4.69, "r²SCAN+rVV10": 5.22, "optB88-vdW": 4.1, "RPBE": 8.2, "range": "4.10 eV, 74% of their mean size (1.12 eV without RPBE)", "signs": "agree"}, "in_rev-vdW-DF2": {"bonded": "Hf to 2 Hf; C to 1 Hf (×2); Cl to 1 Hf; N to 1 Hf", "bonds_to_the_slab_Å": {"Hf1–Hf(s)": [3.36, 3.45], "C12–Hf(s)": [2.4], "C19–Hf(s)": [2.75], "Cl21–Hf(s)": [2.6], "N22–Hf(s)": [2.1]}, "own_bonds_Å": {"Hf1–C2": 2.52, "Hf1–C4": 2.51, "C2–C4": 1.42, "Hf1–C6": 2.5, "C4–C6": 1.42, "Hf1–C8": 2.52, "C6–C8": 1.42, "Hf1–C10": 2.53, "C2–C10": 1.42, "C8–C10": 1.42, "Hf1–C12": 2.25, "C12–C13": 1.45, "C13–C15": 1.41, "C15–C17": 1.42, "C12–C19": 1.46, "C17–C19": 1.41, "Hf1–Cl21": 2.6, "Hf1–N22": 2.01}, "bader_charge_e": -1.44, "bader_charges_e": {"Hf1": 2.1, "C2": -0.15, "C4": -0.13, "C6": -0.15, "C8": -0.14, "C10": -0.16, "C12": -0.65, "C13": -0.16, "C15": -0.12, "C17": -0.12, "C19": -0.19, "Cl21": -0.74, "N22": -1.44}, "work_function_eV": {"clean": 2.87, "with_it": 3.12}, "d_band_centre_of_the_bonded_atoms_when_clean_eV": 1.44, "largest_move_of_a_slab_atom_Å": 0.27, "wavenumbers_cm-1": "33 49 57 65 73 74 92 104 141 151 188 211 221 226 234 261 271 282 337 488 509 591 600 603 615 645 717 720 740 788 793 798 805 819 833 834 835 843 879 894 989 1005 1012 1016 1039 1054 1058 1094 1118 1126 1248 1250 1321 1363 1364 1383 1393 1426 1434 3036 3047 3084 3101 3129 3133 3145 3147 3157 3420", "poses_and_their_eV_above_it_on_the_structures_mesh": [["Hf to 3 Hf and 1 N; C to 1 Hf (×2); Cl to 1 Hf; N to 1 Hf", -0.02], ["Hf to 3 Hf and 1 N; C to 1 Hf (×2); Cl to 1 Hf; N to 1 Hf", 0.0], ["Hf to 2 Hf; C to 1 Hf (×2); Cl to 1 Hf; N to 1 Hf", 0.0], ["Hf to 2 Hf; C to 1 Hf (×2); Cl to 1 Hf; N to 1 Hf", 0.17]], "structure_Å": "Hf1 0.00 0.00 2.87; C2 0.25 1.04 5.15; H3 0.52 2.09 5.19; C4 -1.07 0.52 5.08; H5 -1.98 1.10 5.07; C6 -0.98 -0.89 4.99; H7 -1.81 -1.58 4.90; C8 0.40 -1.25 5.02; H9 0.80 -2.26 4.96; C10 1.16 -0.06 5.12; H11 2.24 0.01 5.14; C12 -1.81 1.21 2.29; C13 -1.93 2.64 2.51; H14 -1.08 3.32 2.61; C15 -3.28 2.98 2.76; H16 -3.65 3.98 3.02; C17 -4.05 1.79 2.70; H18 -5.11 1.71 2.93; C19 -3.18 0.72 2.40; H20 -3.44 -0.34 2.48; Cl21 1.94 1.69 2.54; N22 -0.43 -1.85 2.22; H23 -0.67 -2.65 2.81; Hf(s) -1.26 1.09 -0.05; Hf(s) -0.45 -2.05 0.13; Hf(s) -4.32 0.31 -0.07; Hf(s) 1.88 1.85 -0.05"}, "run_times": ["a search for a fragment's poses with the learned potential PET-MAD (143 atoms): 2,240 s on 16 vCPUs (Intel Xeon).", "relaxations with a learned potential, and not DFT (143 atoms): 58 s on one shared H100.", "rev-vdW-DF2 relaxation of a slab, 5 runs (120 to 143 atoms): 125 to 1,727 s each on 16 vCPUs (AMD EPYC).", "a run of the DFT code that needed more memory, 3 runs (120 to 143 atoms): 227 to 1,107 s each on 16 vCPUs (AMD EPYC, Intel Xeon).", "rev-vdW-DF2 single point on a slab, with a search for lower electronic states, 3 runs (120 to 143 atoms): 540 to 928 s each on 32 vCPUs (AMD EPYC).", "r²SCAN+rVV10 single point on a slab, with a search for lower electronic states, 2 runs (120 to 143 atoms): 673 to 899 s each on 16 vCPUs (AMD EPYC, Intel Xeon).", "optB88-vdW single point on a slab, with a search for lower electronic states, 2 runs (120 to 143 atoms): 219 to 262 s each on 16 vCPUs (AMD EPYC, Intel Xeon).", "RPBE single point on a slab, with a search for lower electronic states, 2 runs (120 to 143 atoms): 162 to 220 s each on 16 vCPUs (AMD EPYC).", "rev-vdW-DF2 single point on a slab, with a search for lower electronic states (120 atoms): 70 s on 16 vCPUs (AMD EPYC).", "rev-vdW-DF2 force constants of an adsorbate by finite differences in the DFT code, 4 runs (143 atoms): 1,469 to 3,202 s each on 16 vCPUs (AMD EPYC, Intel Xeon)."]}